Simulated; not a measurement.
{"formula": "BaRh2As2", "space_group": "I4/mmm", "property": "surface energy and work function", "of": {"face": "(1 0 1)", "termination": "As, with Rh at 0.41 Å beneath it as cut"}, "method": {"name": "r²SCAN on a slab", "program": "dft", "known_error": "In our r²SCAN tests, work functions were 0.2 eV too low on average and up to 0.7 (37 faces of 16 crystals), and five elements' mean surface energies within 21% of measurement; compounds' are untested."}, "notes": ["Those differ slightly, which adds to the error of any difference between the runs, and can by itself fail a check.", "The surface stress is rough: in our test on one face of a metal, it went from 0.8 to 1.9 N/m with the mesh and the thickness.", "The cut breaks 14.5 Ba–As (3.43 Å), 7.2 Rh–As (2.45 Å) and 7.2 Rh–Rh (2.87 Å) bonds per nm², for the two new faces together.", "The slab is bare and stoichiometric. A learned potential (PET-OMat) chose its cut and starting positions, from which r²SCAN relaxed it. A reconstruction may have been missed, and no other thickness was tried."], "values": {"surface_energy_J_per_m2": 0.84, "work_function_eV": 4.04, "tensile_surface_stress_averaged_over_directions_N_per_m": 0.6, "outer_atoms_move_out_from_slab_middle_A": {"As": 0.04}}, "structure": {"cell": {"a": 4.052, "c": 13.034}, "sites": [["Ba", "2a", 0, 0, 0], ["Rh", "4d", 0, 0.5, 0.25], ["As", "4e", 0, 0, 0.355]], "relaxed_in": "r²SCAN", "starting_structure": "a calculated one from the Materials Project", "slab": {"atoms": 20, "thickness_A": 15.5, "surface_cell": {"a": 4.05, "b": 7.12, "gamma": 106.5}}}, "ground_state": {"method": "r²SCAN", "program": "dft", "energy_above_hull_meV_per_atom": 0, "magnetic_order": "none"}, "notes_on_the_results": {"notes": ["Another cut of this face gives 0.87 J/m²."]}, "run_times": {"this_property": ["The learned potential PET-OMat, first guess at the structure, which DFT may not use (5 atoms): 9 s on 4 vCPUs (AMD EPYC).", "The learned potential PET-OMat, screening and relaxations of candidate slabs, 3 runs (at most 112 atoms): from 37 s (1 face) to 1.7 min (12 faces) on 16 vCPUs (Intel Xeon), summing to 3.0 min.", "r²SCAN relaxation in a fixed cell, 4 runs (cell with vacuum): from 22 s (20 atoms, 49 k-points, 6 steps) to 89 s (40 atoms, 30 k-points, 7 steps) on 16 vCPUs (AMD EPYC), summing to 3.3 min.", "r²SCAN single point (20 atoms, 100 k-points, cell with vacuum): 28 s on 16 vCPUs (AMD EPYC).", "r²SCAN single point, 5 runs: from 18 s (10 atoms, 10×10×10 k-mesh) to 94 s (25 atoms, 84 k-points, cell with vacuum) on 16 vCPUs (AMD EPYC), summing to 4.8 min.", "r²SCAN single point, 2 runs (5 atoms): 90 s (1,848 k-points) and 92 s (1,904 k-points) on 4 vCPUs (AMD EPYC).", "Together these used 3.3 vCPU-hours.", "These runs were for 4 cuts of its faces together."]}}